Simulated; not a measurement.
{"formula": "(NH4)2C4O4", "space_group": "P2_1/c", "property": "electric field gradients and quadrupole couplings", "method": {"name": "r²SCAN+rVV10", "program": "dft", "known_error": "In our tests on 74 crystals, 83 quadrupole couplings of various elements lay typically 10% from the measured ones, and within 25% four times in five, though small ones can be far off."}, "notes": ["The gradients are for atoms at rest. Vzz is the tensor's principal value of largest size. A coupling is the size of eQVzz/h, for the isotope's tabulated quadrupole moment Q (Stone, IAEA, INDC(NDS)-0833, 2021). A site's number counts its element's sites in the structure's order.", "Our tests had no ²H, and no ¹⁴N in a molecule. Where water or a CH₃, NH₃ or NH₄ group turns, a measured coupling is an average, and can be far smaller.", "The remaining notes are on the crystal's structure and ground state.", "In a crystal of molecules, the gap in r²SCAN+rVV10 was typically 35 to 45% narrower than by G₀W₀ in our tests."], "caution": "Some of these results are doubtful; see the notes after them.", "structure": {"cell": {"a": 3.546, "b": 7.256, "c": 11.83, "beta": 98.2}, "sites": [["C", "4e", 0.0353, 0.1364, 0.477], ["C", "4e", 0.0555, 0.5425, 0.9202], ["H", "4e", 0.3022, 0.0875, 0.0848], ["H", "4e", 0.336, 0.6729, 0.3243], ["H", "4e", 0.3371, 0.0515, 0.865], ["H", "4e", 0.3586, 0.0177, 0.2235], ["O", "4e", 0.0782, 0.198, 0.9524], ["O", "4e", 0.1216, 0.5976, 0.8245], ["N", "4e", 0.4976, 0.057, 0.1559]], "relaxed_in": "r²SCAN+rVV10", "starting_structure": "a calculated one from the Materials Cloud three-dimensional crystals database, as copied in the data set Massive Atomic Diversity"}, "values": {"sites": {"C1": {"Vzz_1e21_V_per_m2": 3.46, "asymmetry": 0.47}, "C2": {"Vzz_1e21_V_per_m2": 3.5, "asymmetry": 0.52}, "H1": {"Vzz_1e21_V_per_m2": 2.66, "asymmetry": 0.02, "isotope": "2H", "quadrupole_coupling_size_MHz": 0.184, "highest_NQR_line_MHz": 0.139}, "H2": {"Vzz_1e21_V_per_m2": 2.65, "asymmetry": 0.01, "isotope": "2H", "quadrupole_coupling_size_MHz": 0.183, "highest_NQR_line_MHz": 0.138}, "H3": {"Vzz_1e21_V_per_m2": 2.74, "asymmetry": 0.02, "isotope": "2H", "quadrupole_coupling_size_MHz": 0.189, "highest_NQR_line_MHz": 0.143}, "H4": {"Vzz_1e21_V_per_m2": 2.54, "asymmetry": 0.0, "isotope": "2H", "quadrupole_coupling_size_MHz": 0.175, "highest_NQR_line_MHz": 0.132}, "O1": {"Vzz_1e21_V_per_m2": -12.3, "asymmetry": 0.62, "isotope": "17O", "quadrupole_coupling_size_MHz": 7.63, "highest_NQR_line_MHz": 2.15}, "O2": {"Vzz_1e21_V_per_m2": -11.9, "asymmetry": 0.69, "isotope": "17O", "quadrupole_coupling_size_MHz": 7.37, "highest_NQR_line_MHz": 2.05}, "N": {"Vzz_1e21_V_per_m2": 0.179, "asymmetry": 0.99, "isotope": "14N", "quadrupole_coupling_size_MHz": 0.089, "highest_NQR_line_MHz": 0.088}}}, "ground_state": {"method": "r²SCAN+rVV10", "program": "dft", "energy_above_hull_meV_per_atom": 160, "magnetic_order": "none"}, "notes_on_the_results": {"notes": ["By Löwdin's projections, N's p orbital along the axis of Vzz holds 1.41 electrons, and the two across it 1.42 each on average. These counts move charge from anions to cations, so they compare only between sites with like neighbours, and to about 0.03 electron. In our tests an imbalance of under 0.2 electron followed the gradient poorly.", "Where the asymmetry is near 1, Vzz's sign and axis say little."]}, "run_times": {"this_property": ["r²SCAN+rVV10 single point with electric field gradients (36 atoms, 144 k-points): 9 s on 16 vCPUs (Intel Xeon).", "r²SCAN+rVV10 single point (36 atoms, 144 k-points): 14 s on 16 vCPUs (Intel Xeon).", "Together these used 6.1 vCPU-minutes."]}}